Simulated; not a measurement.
{"material": "amorphous SiO₂/largely crystalline HfO₂ with an oxide layer of Ta", "family": "dipole layers between amorphous silica and largely crystalline hafnia", "design": {"dopant": "Ta", "codopant": null, "share": 50}, "added_cations_1e14_per_cm2": {"Ta": 7.26}, "method": "Learned potentials made this structure. NEP89 quenched the two films, and PET-MAD relaxed them, and then, with every mass set to 25 u, melted the middle of the stack at 5000 K, held it at 3200 K for 4.5 ps, cooled it to 1400 K in 9 ps and then to 100 K, and relaxed it. r²SCAN at 500 eV (PAW, Γ point, dipole correction) then relaxed it for up to 12 steps, towards 0.12 eV/Å. Atoms tagged 0 stayed where the potentials put them, and those tagged 2 moved as one body. The undoped stacks' and crystalline oxides' values were calculated beforehand in the DFT code, with the same PAW files. A threshold shift is the vacuum step of a blank, which is the same stack with a layer of HfO₂, less this stack's.", "check_against_measurements": "This method missed its check: for six elements, differences between mean shifts were 0.32 V off, where 0.25 was allowed and predicting no change gives 0.44. That supports a large change's direction, and not its size. The other quantities are unchecked.", "limits": "There is no silicon channel, gate metal or fixed charge, and the layer was put at the interface by hand. The potentials have no explicit long-range electrostatics. PET-MAD's energies favour large dipoles more than r²SCAN's do, so it probably exaggerates differences between layers. The slab's free faces can set its gap. The melt's height is fixed by an assumed volume for each oxide, which the added thickness mostly repeats.", "note": "This is one small glass. Its step scatters from glass to glass by 0.6 to 1.2 V, depending on the layer, so only the mean of many is a prediction. A state's shares are as the DFT code divides it among the atoms, and another division would give other shares.", "zero_of_the_shifts": "The blank only adds HfO₂ to HfO₂, which should shift nothing, yet its vacuum step lies 0.26 ± 0.05 V from that of the stack with no layer, for an unknown cause. So the zero of these shifts is unsure by about that much, and those from the blank were mostly more negative than the measured ones. This layer's mean shift is negative from the blank and positive from the stack with no layer, so the calculation doesn't show which way it moves a threshold.", "threshold_shift_of_all_cells_V": {"mean": -0.119, "standard_error": 0.067, "cells": 127, "mean_from_the_stack_with_no_layer": 0.142}, "r2SCAN": {"vacuum_step_hafnia_less_silica_eV": -0.71, "slab_gap_eV": 3.596, "highest_filled_state_shares": {"Si": 0.0, "O": 0.95, "Hf": 0.02, "Ta": 0.03}, "lowest_empty_state_shares": {"Si": 0.03, "O": 0.35, "Hf": 0.0, "Ta": 0.62}, "threshold_shift_V": -1.155, "largest_force_left_eV_per_angstrom": 0.054, "dopants": {"Ta": {"effective_coordination_number": 5.2, "oxygen_bond_angstrom": 1.945, "share_of_its_oxygens_on_Si": 0.2, "share_of_its_oxygens_on_Hf": 0.66}}, "Si_O_Si_bridges": 44, "oxygens_on_one_Si": 8, "O_O_bonds": 0}, "structure_from_the_learned_potentials": {"cell_angstrom": [10.5, 10.5, 30.0], "elements": "Si O O O O Si O Si O O O O O O O O Si O O O O Si Si O Si Si Si Si O O O O O O O O O Si O O O Si Si O O O Si O Si Si Si Si O O Si O O O O O O O Si Si O O Si Si O Si O O O O O O O Hf O O O O O O Hf Hf Hf Hf Hf Hf Hf O O Hf Hf Hf Hf Hf Hf Hf Hf Hf Hf O O O O O Hf O O O Hf O O Hf O O O O O O O O O O O O O Hf O O Hf O O O O O Hf O O O O O O O O O Ta Ta Ta Ta O O O Ta O O O O Ta O O O O Ta Ta O O O O O", "tags": "0000011001100101111111111000100010000001101111100111010010010100111111102211121211121211122221211111122122122111212211122212221222112222111221121111111111111111111111111111", "positions_angstrom": [[9.438, 1.567, 7.438], [3.667, 6.087, 7.597], [10.252, 8.343, 5.817], [7.912, 2.169, 7.591], [0.241, 3.894, 8.719], [1.181, 7.45, 11.121], [2.634, 0.365, 12.219], [0.986, 3.529, 7.346], [6.335, 0.138, 7.352], [5.419, 6.916, 12.102], [4.396, 2.117, 11.352], [3.45, 8.221, 9.121], [4.907, 9.695, 5.46], [9.876, 0.95, 11.197], [9.073, 8.654, 8.317], [10.477, 0.318, 15.024], [2.438, 6.128, 15.462], [3.53, 6.741, 14.326], [1.331, 6.131, 10.123], [7.598, 8.566, 15.863], [2.525, 8.358, 11.443], [6.477, 6.562, 10.876], [4.984, 6.385, 13.606], [2.543, 2.934, 12.955], [0.024, 5.191, 9.691], [6.342, 1.71, 7.708], [2.511, 9.424, 8.53], [1.383, 8.343, 6.021], [5.938, 3.455, 17.917], [2.467, 2.821, 7.468], [5.47, 8.047, 7.401], [5.261, 2.635, 6.891], [7.313, 5.222, 11.394], [9.355, 0.16, 6.657], [1.267, 4.969, 6.672], [10.402, 2.577, 6.582], [9.43, 6.233, 9.057], [3.481, 10.419, 5.872], [10.253, 1.352, 8.832], [1.648, 10.27, 9.641], [5.486, 6.502, 9.554], [2.72, 5.62, 6.351], [2.818, 1.893, 11.721], [0.767, 6.898, 12.551], [5.806, 1.73, 9.236], [4.693, 10.156, 10.733], [10.312, 6.625, 13.806], [7.583, 8.795, 6.072], [6.082, 9.27, 6.537], [5.524, 1.105, 10.684], [3.552, 9.575, 11.81], [9.094, 7.715, 9.622], [2.229, 6.995, 5.587], [1.678, 2.134, 10.605], [9.071, 9.065, 6.728], [2.196, 9.582, 5.302], [8.464, 2.955, 12.417], [1.453, 8.596, 7.627], [3.56, 4.339, 5.684], [7.681, 7.641, 10.473], [3.37, 10.364, 7.513], [10.355, 8.234, 10.541], [4.518, 7.212, 8.41], [3.714, 2.834, 6.371], [6.992, 1.044, 11.396], [8.104, 3.975, 18.919], [8.501, 1.345, 12.028], [8.667, 4.56, 12.09], [4.854, 4.723, 13.397], [0.603, 0.992, 10.117], [9.89, 4.575, 11.035], [3.457, 1.497, 5.441], [0.26, 9.777, 22.671], [3.764, 2.003, 22.88], [0.149, 0.781, 18.972], [8.988, 3.381, 21.131], [5.51, 5.915, 20.852], [7.263, 0.53, 24.26], [5.675, 3.379, 20.782], [7.259, 9.776, 22.673], [3.635, 3.313, 19.135], [2.04, 8.603, 20.959], [2.074, 5.926, 20.648], [5.511, 6.937, 24.691], [7.333, 4.893, 20.607], [3.762, 0.529, 24.259], [9.12, 2.199, 19.472], [7.159, 10.151, 20.496], [2.079, 7.222, 18.907], [2.011, 8.368, 23.156], [9.012, 3.121, 23.176], [9.01, 4.495, 24.645], [2.013, 1.68, 24.695], [6.832, 10.417, 17.024], [5.512, 8.367, 23.156], [0.194, 9.905, 20.563], [1.909, 2.126, 19.438], [3.312, 10.368, 17.221], [5.49, 7.406, 19.319], [3.817, 4.814, 20.554], [3.619, 9.949, 20.593], [7.261, 5.787, 24.27], [3.761, 5.788, 24.27], [5.43, 8.694, 20.986], [9.011, 6.936, 24.691], [5.51, 9.742, 24.623], [3.639, 8.805, 18.802], [2.009, 4.495, 24.644], [5.512, 3.119, 23.176], [6.797, 10.435, 14.768], [7.362, 6.676, 19.541], [7.172, 1.842, 16.179], [0.261, 5.786, 24.269], [9.592, 8.043, 14.261], [3.759, 4.527, 22.691], [0.262, 0.53, 24.259], [1.863, 0.653, 20.87], [5.409, 0.731, 20.593], [0.245, 8.499, 19.098], [0.26, 4.528, 22.689], [5.511, 4.495, 24.644], [7.262, 4.529, 22.69], [3.491, 0.843, 19.074], [0.262, 2.005, 22.88], [9.014, 9.74, 24.624], [2.01, 6.936, 24.689], [3.19, 0.418, 15.276], [3.762, 7.251, 22.874], [0.26, 7.25, 22.872], [9.012, 8.366, 23.156], [8.959, 0.623, 20.808], [0.34, 3.359, 19.252], [2.013, 3.119, 23.176], [9.012, 1.679, 24.698], [7.261, 7.25, 22.873], [7.263, 2.005, 22.881], [5.852, 6.813, 17.363], [0.309, 6.044, 18.916], [0.399, 4.788, 20.619], [5.514, 1.68, 24.698], [2.012, 9.742, 24.624], [1.39, 9.746, 17.132], [8.908, 8.6, 20.835], [3.757, 9.776, 22.671], [2.064, 3.404, 21.103], [8.765, 6.957, 17.474], [4.964, 9.429, 16.227], [8.907, 10.328, 16.788], [4.885, 10.461, 14.606], [8.846, 9.77, 14.811], [5.221, 2.139, 19.097], [9.276, 7.188, 19.276], [0.893, 6.07, 14.892], [4.45, 9.316, 13.156], [6.212, 6.655, 14.57], [7.694, 3.34, 17.052], [1.856, 1.777, 17.27], [2.367, 6.827, 16.899], [8.651, 0.251, 13.202], [5.136, 1.022, 17.471], [0.277, 0.75, 16.87], [3.859, 6.213, 19.042], [9.174, 5.5, 13.356], [2.983, 4.516, 15.505], [9.439, 2.391, 17.313], [3.827, 3.437, 14.212], [7.242, 6.748, 16.239], [4.951, 1.985, 14.365], [7.273, 1.287, 18.936], [9.206, 5.92, 20.83], [7.766, 4.859, 15.962], [6.749, 9.195, 18.741]]}, "structure_after_r2SCAN": {"cell_angstrom": [10.5, 10.5, 30.0], "elements": "Si O O O O Si O Si O O O O O O O O Si O O O O Si Si O Si Si Si Si O O O O O O O O O Si O O O Si Si O O O Si O Si Si Si Si O O Si O O O O O O O Si Si O O Si Si O Si O O O O O O O Hf O O O O O O Hf Hf Hf Hf Hf Hf Hf O O Hf Hf Hf Hf Hf Hf Hf Hf Hf Hf O O O O O Hf O O O Hf O O Hf O O O O O O O O O O O O O Hf O O Hf O O O O O Hf O O O O O O O O O Ta Ta Ta Ta O O O Ta O O O O Ta O O O O Ta Ta O O O O O", "tags": "0000011001100101111111111000100010000001101111100111010010010100111111102211121211121211122221211111122122122111212211122212221222112222111221121111111111111111111111111111", "positions_angstrom": [[9.438, 1.567, 7.438], [3.667, 6.087, 7.597], [10.252, 8.343, 5.817], [7.912, 2.169, 7.591], [0.241, 3.894, 8.719], [1.177, 7.387, 11.113], [2.633, 0.275, 12.207], [0.986, 3.529, 7.346], [6.335, 0.138, 7.352], [5.425, 6.761, 12.118], [4.374, 2.05, 11.335], [3.45, 8.221, 9.121], [4.907, 9.695, 5.46], [9.844, 0.846, 11.188], [9.073, 8.654, 8.317], [10.485, 0.039, 15.047], [2.473, 5.9, 15.473], [3.571, 6.527, 14.343], [1.332, 6.107, 10.073], [7.641, 8.181, 15.865], [2.51, 8.298, 11.419], [6.48, 6.492, 10.873], [5.005, 6.142, 13.597], [2.527, 2.798, 12.99], [0.015, 5.182, 9.685], [6.342, 1.71, 7.708], [2.511, 9.424, 8.53], [1.383, 8.343, 6.021], [5.927, 2.952, 17.951], [2.467, 2.821, 7.468], [5.47, 8.047, 7.401], [5.261, 2.635, 6.891], [7.34, 5.157, 11.358], [9.355, 0.16, 6.657], [1.267, 4.969, 6.672], [10.402, 2.577, 6.582], [9.43, 6.233, 9.057], [3.481, 10.419, 5.872], [10.253, 1.352, 8.832], [1.63, 10.242, 9.632], [5.479, 6.488, 9.548], [2.72, 5.62, 6.351], [2.802, 1.807, 11.722], [0.808, 6.739, 12.514], [5.814, 1.699, 9.241], [4.692, 10.096, 10.722], [10.37, 6.457, 13.778], [7.583, 8.795, 6.072], [6.082, 9.27, 6.537], [5.521, 1.048, 10.684], [3.553, 9.495, 11.796], [9.081, 7.705, 9.629], [2.229, 6.995, 5.587], [1.649, 2.078, 10.626], [9.071, 9.065, 6.728], [2.196, 9.582, 5.302], [8.468, 2.872, 12.39], [1.453, 8.596, 7.627], [3.56, 4.339, 5.684], [7.665, 7.602, 10.472], [3.37, 10.364, 7.513], [10.337, 8.189, 10.574], [4.518, 7.212, 8.41], [3.714, 2.834, 6.371], [6.981, 0.96, 11.407], [8.086, 3.487, 18.958], [8.489, 1.247, 12.059], [8.676, 4.471, 12.069], [4.852, 4.492, 13.338], [0.574, 0.947, 10.124], [9.894, 4.529, 11.013], [3.457, 1.497, 5.441], [0.257, 9.245, 22.707], [3.761, 1.471, 22.915], [0.134, 0.302, 19.002], [8.971, 2.876, 21.167], [5.503, 5.398, 20.888], [7.26, -0.001, 24.296], [5.685, 2.856, 20.814], [7.256, 9.244, 22.708], [3.637, 2.804, 19.184], [2.053, 8.075, 20.957], [2.076, 5.423, 20.71], [5.508, 6.406, 24.726], [7.332, 4.391, 20.655], [3.759, -0.003, 24.294], [9.102, 1.708, 19.509], [7.159, 9.647, 20.544], [2.085, 6.75, 19.01], [2.008, 7.836, 23.191], [9.008, 2.589, 23.211], [9.006, 3.963, 24.68], [2.009, 1.149, 24.731], [6.85, 9.929, 17.081], [5.508, 7.836, 23.191], [0.18, 9.417, 20.591], [1.898, 1.629, 19.486], [3.341, 9.852, 17.247], [5.495, 6.891, 19.349], [3.814, 4.304, 20.594], [3.629, 9.446, 20.625], [7.257, 5.255, 24.306], [3.757, 5.256, 24.305], [5.438, 8.175, 21.014], [9.007, 6.404, 24.726], [5.506, 9.21, 24.658], [3.679, 8.31, 18.841], [2.006, 3.963, 24.68], [5.509, 2.587, 23.212], [6.817, 10.055, 14.753], [7.359, 6.153, 19.568], [7.168, 1.393, 16.236], [0.258, 5.255, 24.304], [9.634, 7.866, 14.193], [3.756, 3.995, 22.726], [0.259, -0.001, 24.294], [1.857, 0.13, 20.905], [5.396, 0.215, 20.628], [0.235, 8.022, 19.122], [0.257, 3.997, 22.724], [5.508, 3.964, 24.68], [7.258, 3.997, 22.725], [3.477, 0.34, 19.099], [0.258, 1.474, 22.916], [9.011, 9.208, 24.659], [2.007, 6.405, 24.724], [3.212, 0.071, 15.36], [3.758, 6.719, 22.909], [0.257, 6.718, 22.908], [9.008, 7.834, 23.191], [8.961, 0.118, 20.856], [0.325, 2.864, 19.315], [2.01, 2.588, 23.211], [9.009, 1.148, 24.733], [7.258, 6.718, 22.908], [7.26, 1.473, 22.917], [5.883, 6.397, 17.361], [0.326, 5.562, 18.958], [0.394, 4.292, 20.668], [5.511, 1.148, 24.733], [2.009, 9.21, 24.659], [1.402, 9.344, 17.133], [8.896, 8.091, 20.857], [3.753, 9.244, 22.706], [2.065, 2.898, 21.139], [8.766, 6.516, 17.503], [4.982, 9.009, 16.183], [8.925, 9.935, 16.779], [4.899, 10.191, 14.642], [8.836, 9.528, 14.795], [5.215, 1.634, 19.14], [9.277, 6.69, 19.309], [0.94, 5.9, 14.867], [4.44, 9.163, 13.119], [6.256, 6.315, 14.55], [7.678, 2.908, 17.085], [1.83, 1.404, 17.337], [2.407, 6.534, 16.935], [8.652, 0.194, 13.259], [5.151, 0.512, 17.516], [0.298, 0.369, 16.904], [3.849, 5.703, 19.076], [9.205, 5.357, 13.358], [3.002, 4.286, 15.501], [9.421, 1.958, 17.357], [3.86, 3.22, 14.219], [7.269, 6.356, 16.234], [4.92, 1.71, 14.378], [7.263, 0.774, 18.992], [9.204, 5.422, 20.869], [7.708, 4.43, 15.981], [6.769, 8.701, 18.778]]}, "run_times": ["melt and quench of 2 cells with the learned potential PET-MAD, 64 runs (172 atoms): 2,169 to 5,211 s each on 4 vCPUs (AMD EPYC, Intel Xeon).", "r²SCAN relaxation, 128 runs (172 atoms): 123 to 933 s each on 16 vCPUs (AMD EPYC, Intel Xeon).", "HSE06 single point, 4 runs (172 atoms): 501 to 856 s each on 16 vCPUs (AMD EPYC, Intel Xeon)."]}